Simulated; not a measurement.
{"formula": "Fe1.75In0.25O3", "space_group": "R-3c", "property": "random alloy", "of": {"alloy": "(Fe1-xInx)2O3", "x": 0.125}, "method": {"name": "r²SCAN+U (U = 2.5 eV on Fe) on a special quasirandom cell of 60 atoms, at 0 K and without the entropy of mixing; the gap is HSE06's without spin–orbit coupling, from that cell's highest filled level to its lowest empty one", "program": "The DFT code, and icet 4.0 for the arrangement", "known_error": "In our tests on 44 magnetic insulators of 3d metals, HSE06 missed the measured gap, mostly an edge of absorption, by 0.7 eV on average, and was usually too wide."}, "notes": ["The gap is that of one small arrangement, whose outermost levels may lie on a few atoms, so it can differ in a larger cell.", "r²SCAN+U can choose the wrong magnetic order for an end member, or give one to a crystal that really has none.", "The cell holds only 3 In atoms, so it is a rough stand-in for a random alloy.", "The distances are means over each shared site's 6 nearest atoms.", "The formation energy is relative to Fe's fitted energy, tetragonal In and O₂'s fitted energy."], "values": {"band_gap_eV": 3.41, "mixing_energy_meV_per_atom": 21.8, "interaction_parameter_eV_per_shared_site": 0.498, "formation_energy_eV_per_atom": -1.708, "net_spin_moment_μB_per_atom": null, "mean_sizes_of_spin_moments_in_atomic_spheres_μB": {"Fe": 3.9}, "density_g_per_cm3": 5.53, "volume_Å3_per_atom": 10.48, "volume_above_vegards_law_percent": 0.3, "mean_nearest_neighbour_distances_Å": {"Fe–O": 2.04, "In–O": 2.15}}, "structure": {"cell": {"a": 5.113, "c": 13.882}, "sites": [[{"Fe": 0.875, "In": 0.125}, "12c", 0, 0, 0.1443], ["O", "18e", 0.3043, 0, 0.25]], "relaxed_in": "r²SCAN+U", "starting_structure": "one between the relaxed Fe2O3 and In2O3, both begun in the structure of Fe2O3, which is a measured one from the Crystallography Open Database"}, "ground_state": {"method": "r²SCAN+U", "program": "dft", "energy_above_hull_meV_per_atom": 24}, "notes_on_the_results": {"notes": ["The cell's spins were started in the antiferromagnetic order that was found for Fe2O3. No other start was tried, so a lower state may exist, and a real alloy's spins may be disordered. The mixing energy is taken from each end member's own lowest state, which for In2O3 has no moments.", "The cell's net moment of 0.08 μB per atom doesn't count as a value, since it depends on how this one arrangement shares the atoms between the two directions of spin.", "The structure is the supercell's average, in Fe2O3's symmetry, and the atoms lie up to 0.17 Å from its sites. A learned potential took the relaxation's first steps, and DFT finished it."]}, "run_times": {"this_property": ["r²SCAN+U single point, 18 runs: from 4 s (10 atoms, 108 k-points, spin-polarised, light settings) to 15 s (10 atoms, 432 k-points, spin-polarised) on 4 vCPUs, summing to 2.4 min.", "r²SCAN+U relaxation (10 atoms, 108 k-points, spin-polarised, 5 steps): 8 s on 4 vCPUs (Intel Xeon 6975P-C).", "r²SCAN+U relaxation (10 atoms, 108 k-points, spin-polarised, 6 steps): 4 s on 16 vCPUs (AMD EPYC 9R45).", "r²SCAN+U single point with band energies, 3 runs (10 atoms, 432 k-points, spin-polarised): from 12 s (bands at 61 k-points) to 25 s (bands at 94 k-points) on 4 vCPUs, summing to 59 s.", "The learned potential PET-MAD, first guess at the structure, which DFT may not use (10 atoms): 13 s on 4 vCPUs (AMD EPYC).", "r²SCAN single point, 2 runs (10 atoms): 9 s (4×4×4 k-mesh, spin-polarised) and 10 s (7×7×7 k-mesh) on 4 vCPUs (Intel Xeon).", "r²SCAN relaxation (10 atoms, 4×4×4 k-mesh, 4 steps): 8 s on 4 vCPUs (Intel Xeon).", "r²SCAN single point with band energies, 3 runs (10 atoms, 7×7×7 k-mesh): from 11 s (bands at 19 k-points) to 15 s (bands at 61 k-points) on 4 vCPUs (Intel Xeon), summing to 38 s.", "The learned potential PET-OMat, relaxations of the shaken end members, with the choice of their supercell (60 atoms): 21 s on 4 vCPUs (AMD EPYC).", "icet and the learned potential PET-OMat, search for a special quasirandom structure, and its relaxation to start DFT from (60 atoms): 24 s on 4 vCPUs (AMD EPYC).", "r²SCAN+U relaxation (60 atoms, 3×3×3 k-mesh, spin-polarised, 5 steps): 3.0 min on 16 vCPUs (Intel Xeon).", "r²SCAN+U single point (60 atoms, 4×4×4 k-mesh, spin-polarised): 4.0 min on 16 vCPUs (Intel Xeon).", "r²SCAN+U single point with band energies, 3 runs (60 atoms, 4×4×4 k-mesh, spin-polarised): from 4.4 min (bands at 15 k-points) to 8.7 min (bands at 96 k-points) on 16 vCPUs (Intel Xeon), summing to 20 min.", "HSE06 single point with band energies (60 atoms, 8 k-points, bands at 5 k-points, spin-polarised): 2.2 min on 32 vCPUs (AMD EPYC).", "Together these used 8.7 vCPU-hours.", "Its runs, timed or not, include those on its pure end members."]}}